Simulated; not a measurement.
{"formula": "Ag2SeS3", "space_group": "Cc", "property": "elastic stiffness", "method": {"name": "r²SCAN, from the stresses under strains of about 1% with the atoms relaxed, at 0 K", "program": "dft", "known_error": "In our tests of r²SCAN on semiconductors and insulators without moments, the bulk modulus was typically 6% from the measured one (167 crystals), and the shear modulus 4%, mostly too high (57)."}, "notes": ["The constants are the independent ones, in Voigt's notation, with x along a and y in the plane of a and b.", "The first three moduli are a polycrystal's, as Hill's means of Reuss's and Voigt's bounds, and they give the sound speeds and the Debye temperature. The hydrostatic bulk modulus is a single crystal's, in the limit of zero pressure. The minimum conductivity is Cahill's estimate of what vibrations alone would carry in the same solid fully disordered, at high temperature, and isn't the crystal's.", "An elastically stable crystal can still have unstable vibrations.", "The remaining notes are on the crystal's structure and ground state.", "r²SCAN puts Cu's and Ag's filled d levels too high, so such a compound's gap is typically 0.6 to 1.1 eV too narrow, and can close."], "structure": {"cell": {"a": 6.632, "b": 11.277, "c": 7.858, "beta": 113.17}, "sites": [["Ag", "4a", 0, 0.0313, 0], ["Ag", "4a", 0.0461, 0.3007, 0.5504], ["Se", "4a", 0.0262, 0.36, 0.0594], ["S", "4a", 0.3929, 0.3785, 0.1849], ["S", "4a", 0.4215, 0.0173, 0.1646], ["S", "4a", 0.4692, 0.2845, 0.7267]], "relaxed_in": "r²SCAN", "starting_structure": "a calculated one from the Alexandria database"}, "values": {"bulk_modulus_GPa": 31.1, "shear_modulus_GPa": 11.2, "young_modulus_GPa": 30.0, "poisson_ratio": 0.34, "elastically_stable": true, "elastic_constants_GPa": {"C11": 57.4, "C12": 31.4, "C13": 18.0, "C22": 62.4, "C23": 23.0, "C33": 37.7, "C44": 10.2, "C55": 9.1, "C66": 16.1, "C15": 3.9, "C25": -4.8, "C35": -6.6, "C46": -5.3}, "density_g_per_cm3": 4.81, "hydrostatic_bulk_modulus_GPa": 28.7, "bulk_modulus_bounds_GPa": [28.7, 33.6], "shear_modulus_bounds_GPa": [9.6, 12.8], "universal_anisotropy_index": 1.8, "bulk_over_shear_modulus": 2.78, "young_moduli_along_x_y_z_GPa": [33.3, 37.8, 23.9], "linear_compressibilities_along_x_y_z_per_TPa": [5.68, 5.94, 23.3], "longitudinal_sound_speed_km_per_s": 3.1, "transverse_sound_speed_km_per_s": 1.53, "mean_sound_speed_km_per_s": 1.71, "debye_temperature_K": 181, "minimum_lattice_thermal_conductivity_W_per_m_K": 0.43}, "ground_state": {"method": "r²SCAN", "program": "dft", "energy_above_hull_meV_per_atom": 71, "magnetic_order": "none"}, "run_times": {"this_property": ["r²SCAN relaxation in a fixed cell for the elastic constants, 9 runs (12 atoms, 84 k-points): from 19 s (3 steps) to 39 s (6 steps) on 16 vCPUs (AMD EPYC), summing to 4.2 min."]}}